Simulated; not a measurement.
{"formula": "C30H32Cl2Cu2N6O2S2", "space_group": "C2/m", "property": "band gap", "method": {"name": "HSE06, without phonons or spin–orbit coupling, but for the values that name the coupling", "program": "dft", "known_error": "In our tests on 80 compounds of Cu or Ag, HSE06 missed the measured gap by 0.35 eV on average, and was usually too narrow."}, "notes": ["HSE06's band edges were sought on its k-mesh, at points where the ground state's bands lie at or near their edges, and where its own levels pointed to a narrower gap. So a place that symmetry doesn't fix is usually taken from those bands, and is only rough.", "Coordinates of k are in the reciprocal axes of the conventional cell.", "The remaining notes are on the crystal's structure and ground state.", "r²SCAN binds monovalent Cu in halides too weakly against divalent Cu and the metal, by 0.3 to 0.5 eV for each Cu atom in our tests against measurement. So it makes the real CuCl, CuBr and CuI unstable, and halides with less Cu too stable."], "structure": {"cell": {"a": 10.526, "b": 15.077, "c": 10.632, "beta": 119.71}, "sites": [["N", "4g", 0, 0.1871, 0], ["N", "8j", 0.011, 0.3275, 0.6623], ["H", "8j", 0.1168, 0.2271, 0.4726], ["H", "8j", 0.1026, 0.0796, 0.6486], ["H", "8j", 0.1293, 0.1394, 0.2827], ["H", "8j", 0.1345, 0.3438, 1.0194], ["H", "8j", 0.1397, 0.4192, 0.8178], ["H", "8j", 0.1527, 0.0798, 0.9209], ["H", "8j", 0.1959, 0.0851, 0.5443], ["H", "8j", 0.258, 0.1507, 0.7048], ["Cu", "4h", 0, 0.3969, 0.5], ["C", "4g", 0, 0.0927, 0], ["C", "8j", 0.0032, 0.2334, 0.8874], ["C", "8j", 0.0605, 0.2497, 0.3612], ["C", "8j", 0.0676, 0.2009, 0.2549], ["C", "8j", 0.079, 0.3137, 0.913], ["C", "8j", 0.0806, 0.3574, 0.7998], ["C", "8j", 0.0841, 0.0459, 0.9546], ["C", "8j", 0.2073, 0.0882, 0.652], ["O", "4i", 0.3313, 0, 0.8997], ["S", "4i", 0.3288, 0, 0.7577], ["Cl", "4i", 0.3027, 0, 0.3897]], "relaxed_in": "r²SCAN+rVV10", "starting_structure": "a measured one from the Crystallography Open Database"}, "values": {"band_gap_eV": 2.54, "gap_type": "indirect", "valence_top_at": "zone-boundary point k = (0.5, 0.5, 0)", "conduction_bottom_at": "zone-boundary point k = (0, 1, 0.5)", "least_direct_gap_eV": 2.6, "least_direct_gap_at": "near k = (0.11, 0.24, −0.11)", "band_gap_with_spin_orbit_eV": 2.52}, "ground_state": {"method": "r²SCAN+rVV10", "program": "dft", "energy_above_hull_meV_per_atom": 230, "band_gap_eV": 1.39, "magnetic_order": "none"}, "notes_on_the_results": {"notes": ["The gap with spin–orbit coupling is HSE06's, less the 0.02 eV that the coupling takes from the gap in r²SCAN on this structure."]}, "run_times": {"this_property": ["HSE06 single point with band energies (76 atoms, 20 k-points, bands at 6 k-points): 58 s on 32 vCPUs (AMD EPYC).", "r²SCAN single point, 2 runs (76 atoms): 11 s (16 k-points) and 20 s (63 k-points) on 16 vCPUs (AMD EPYC).", "r²SCAN single point with band energies, 3 runs (76 atoms, 16 k-points): from 16 s (bands at 15 k-points) to 40 s (bands at 68 k-points) on 16 vCPUs (AMD EPYC), summing to 94 s.", "r²SCAN+SOC single point with band energies (76 atoms, 16 k-points, with a search for the band edges over many further k-points): 40 s on 16 vCPUs (AMD EPYC).", "Together these used 75 vCPU-minutes.", "Of these, the runs added for a study of the band edges with spin–orbit coupling (methods run: r²SCAN, r²SCAN+SOC) used 44 vCPU-minutes.", "A calculation may also rest on runs that weren't added for it."]}}